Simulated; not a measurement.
{"formula": "BaCu2CdF8", "space_group": "I422", "property": "magnetic ground state among collinear orders", "method": {"name": "r²SCAN+U (U = 3 eV on Cu)", "program": "dft", "known_error": "It can choose the wrong order, or give one to a crystal that really has none, and on three antiferromagnets of divalent Cu in our tests, r²SCAN with a U made the strongest coupling 1.3 to 1.9 times the measured one. Its competing phases and elements may have used any of our builds. Put on one zero, their energies agreed within 0.13 meV per atom in nine of ten, but about one magnetic run in fifty ended in another state."}, "notes": ["The moments are spins alone, and a site's is that within a sphere whose radius is about 0.4 of its atom's shortest bond.", "In our tests on five chlorides and bromides, the gap in r²SCAN with a U was up to 1.5 eV too narrow. We have tested no fluoride, whose gap may be several eV too narrow."], "caution": "Some of these results are doubtful; see the notes after them.", "values": {"magnetic_order": "antiferromagnetic", "kind_of_order_is_decided_in_this_method": true, "net_moment_μB_per_formula_unit": 0.0, "site_moments_μB": {"Cu": [0.78, -0.78], "F": [0.05, -0.05]}, "list_of_orders": [{"order": "the ground state's order (spins opposed in none of the Cu–Cu pairs at 4.03 Å and all at 5.22 Å)", "energy_meV_per_magnetic_atom": -1.1}, {"order": "spins opposed in all of the Cu–Cu pairs at 4.03 Å and none at 5.22 Å", "energy_meV_per_magnetic_atom": -0.7}, {"order": "spins opposed in half of the Cu–Cu pairs at 4.03 Å and all at 5.22 Å", "energy_meV_per_magnetic_atom": -0.6}, {"order": "spins opposed in half of the Cu–Cu pairs at 4.03 Å and half at 5.22 Å", "energy_meV_per_magnetic_atom": -0.5}, {"order": "parallel spins", "energy_meV_per_magnetic_atom": 0}]}, "structure": {"cell": {"a": 5.693, "c": 10.449}, "sites": [["Ba", "2a", 0, 0, 0], ["Cu", "4d", 0, 0.5, 0.25], ["Cd", "2b", 0, 0, 0.5], ["F", "16k", 0.1479, 0.3096, 0.3749]], "relaxed_in": "r²SCAN+U (U = 3 eV on Cu)", "starting_structure": "a calculated one, made by putting other elements into a structure from the Materials Project or the Crystallography Open Database and relaxing it with the learned potential PET-OMat"}, "ground_state": {"method": "r²SCAN+U", "program": "dft", "energy_above_hull_meV_per_atom": 35}, "notes_on_the_results": {"notes": ["By their coarse meshes of k-points, the list's energies can be several meV off.", "Spins are parallel out to 4.03 Å, and opposed in all of the Cu–Cu pairs at 5.22 Å and in none at 5.69 Å. The spins form alternating (001) layers, 5.2 Å apart.", "This is the lowest state found from eight collinear starts. The list's distances and energies, per Cu, are from rougher runs with fewer k-points, on the structure relaxed from parallel spins. With the full k-points, and relaxed only where that promised a gain, this state lies 1.1 meV per Cu below parallel spins. Relaxing this order promised next to no gain, so its structure is the one to which the parallel start relaxed. The list leaves out further states, from −0.4 up.", "The electrons with a U may settle in several states, and this is the lowest that a search found in this cell."]}}